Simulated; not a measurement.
{"formula": "Nb2PdIn", "space_group": "Pmma", "property": "Bader charges", "method": {"name": "r²SCAN, with Bader's analysis of the density", "program": "our DFT code", "known_error": "In our tests on over 100 crystals, our DFT code's and VASP's mean charges of an element differed by 0.01 e in the median, and by about 0.3 e at most, in perchlorates, where our DFT code's match a calculation with all the electrons."}, "notes": ["Sites are numbered by element in the order of the structure's list, and are given only where an element's atoms differ by 0.05 e or more.", "A Bader charge is not an oxidation state: in a salt it's usually smaller, and in an alloy it also counts how the atoms share the space.", "Our own script averages the atoms' charges, and gives any maximum of the density on a bond between two like atoms of a non-metal or metalloid to those atoms.", "Electrons between the atoms, as in an electride, count as an atom's unless the density has a maximum there."], "values": {"mean_charges_e": {"Nb": 0.31, "Pd": -0.84, "In": 0.23}, "charges_of_unlike_sites_e": {"Nb1": 0.24, "Nb2": 0.37}, "mean_basin_volumes_Å3": {"Nb": 16.9, "Pd": 19.4, "In": 17.9}}, "structure": {"cell": {"a": 4.419, "b": 3.454, "c": 9.311}, "sites": [["Nb", "2e", 0.25, 0, 0.1195], ["Nb", "2f", 0.25, 0.5, 0.8748], ["Pd", "2e", 0.25, 0, 0.6308], ["In", "2f", 0.25, 0.5, 0.3798]], "relaxed_in": "r²SCAN", "starting_structure": "a calculated one from the Alexandria database"}, "ground_state": {"method": "r²SCAN", "program": "our DFT code", "energy_above_hull_meV_per_atom": 0, "magnetic_order": "none"}, "run_times": {"this_property": ["Our DFT code, r²SCAN single point with Bader charges (8 atoms, 616 k-points): 41 s on 4 vCPUs (AMD EPYC)."]}}